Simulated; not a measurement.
{"formula": "Tl3YAc2Te6", "space_group": "C2/m", "property": "relaxed structure and formation energy", "method": {"name": "r²SCAN+rVV10", "program": "our DFT code", "known_error": "On compounds with a large volume per atom in our tests, it missed measured formation enthalpies by 0.06 eV per atom and volumes by 1.7% on average."}, "notes": ["A learned potential took the relaxation's first steps, and DFT finished it. No distortion of lower symmetry was looked for, except any that an order of spins or orbitals brings, so the crystal may be unstable against one.", "The values with spin–orbit coupling rest on a further run, with no atom moved. All the others leave it out. In our tests on six compounds, our DFT code and VASP differed by 0.01 eV per atom on average in the coupling's effect on the formation energy.", "The hull is built from a list of measured and predicted phases of these elements, in the same method. Most of those were relaxed by a learned potential and then loosely by DFT, which in a few left the potential's cell as it was.", "In our tests the cohesive energies of 22 transition metals missed by 0.4 eV per atom on average, and a compound carries its elements' errors in proportion.", "Without spin–orbit coupling, which lowers free atoms of Tl, Pb, Bi and Po, the cohesive energy is too high.", "A label such as Tl1 counts that element's sites, in the structure's order.", "The formation energy is relative to hcp Tl, hcp Y (ferromagnetic in r²SCAN+rVV10, unlike the real metal; the moments lower that metal by about 40 meV per Y atom), fcc Ac and trigonal Te.", "Our list of phases has no other structure of this formula, so none was compared.", "Actinium has no stable isotope, so this crystal is radioactive.", "The gap in r²SCAN+rVV10 is typically 20 to 30% too narrow, by our tests."], "structure": {"cell": {"a": 8.085, "b": 13.978, "c": 8.474, "beta": 108.51}, "sites": [["Tl", "2a", 0, 0, 0], ["Tl", "4g", 0, 0.329, 0], ["Y", "2d", 0, 0.5, 0.5], ["Ac", "4h", 0, 0.1659, 0.5], ["Te", "4i", 0.2623, 0, 0.7303], ["Te", "8j", 0.2321, 0.3426, 0.7248]], "relaxed_in": "r²SCAN+rVV10", "before_relaxation": {"source": "a calculated one from the Alexandria database", "space_group": "C2/m", "cell": {"a": 8.142, "b": 14.082, "c": 8.602, "beta": 108.4}, "sites": [["Tl", "2a", 0, 0, 0], ["Tl", "4g", 0, 0.3303, 0], ["Y", "2d", 0, 0.5, 0.5], ["Ac", "4h", 0, 0.1661, 0.5], ["Te", "4i", 0.2604, 0, 0.7258], ["Te", "8j", 0.2314, 0.3424, 0.7216]]}}, "values": {"formation_energy_eV_per_atom": -1.29, "energy_above_hull_meV_per_atom": 25, "cohesive_energy_eV_per_atom": 4.13, "band_gap_eV": 1.25, "gap_is_direct": false, "least_direct_gap_eV": 1.85, "density_g_per_cm3": 7.03, "volume_Å3_per_atom": 37.84, "magnetic_order": "none", "formation_energy_with_spin_orbit_eV_per_atom": -1.251, "band_gap_with_spin_orbit_eV": 1.15, "least_direct_gap_with_spin_orbit_eV": 1.63, "dimensions_of_bonding": 3, "is_polar": false, "nearest_neighbours_Å": {"Y–Te": 3.12, "Ac–Te": 3.31, "Tl–Te": 3.43}, "neighbours": {"Tl1": "6 Te (4 at 3.43 and 2 at 3.58 Å) [TlTe₆ octahedron, angles 80 to 100°]", "Tl2": "6 Te (2 at 3.43, 2 at 3.44 and 2 at 3.56 Å) [TlTe₆ octahedron, angles 80 to 98°]", "Y": "6 Te (4 at 3.12 and 2 at 3.14 Å) [YTe₆ octahedron]", "Ac": "6 Te (4 at 3.31 and 2 at 3.33 Å) [AcTe₆ octahedron, angles 84 to 93°]", "Te1": "1 Y at 3.14 Å, 2 Ac at 3.33 Å and 3 Tl (2 at 3.44 and 1 at 3.58 Å)", "Te2": "1 Y at 3.12 Å, 2 Ac at 3.31 Å and 3 Tl (2 at 3.43 and 1 at 3.56 Å)"}, "lowest_mixture_of_other_formulas": [{"formula": "TlAc5Te8", "space_group": "I-4", "share_of_atoms": 0.467, "formation_energy_eV_per_atom": -1.781, "structure_is_by_analogy": true}, {"formula": "TlYTe2", "space_group": "R-3m", "share_of_atoms": 0.267, "formation_energy_eV_per_atom": -1.244, "structure_is_from": "the Materials Project"}, {"formula": "Tl9YTe6", "space_group": "I4/m", "share_of_atoms": 0.267, "formation_energy_eV_per_atom": -0.573, "structure_is_by_analogy": true}], "energy_above_that_mixture_meV_per_atom": 25}, "notes_on_the_results": {"notes": ["Through its 6 Te, each Tl shares edges with 6 Tl, 2 Y and 4 Ac, and corners with 2 Y and 4 Ac. Through its 6 Te, Y shares edges with 6 Tl and 6 Ac, and corners with 6 Tl. Through its 6 Te, Ac shares edges with 6 Tl, 3 Y and 3 Ac, and corners with 6 Tl.", "No moments survive from a start with parallel spins.", "The band gap is indirect, from the zone-boundary point k = (0, 0, 0.5) to the zone-boundary point k = (0.5, 0.5, −0.5). The least direct gap lies at the zone-boundary point k = (0, 0, 0.5). Here k is in the reciprocal axes of the conventional cell."]}, "run_times": {"relaxation_and_ground_state": ["The learned potential PET-MAD, first guess at the structure, which DFT may not use (12 atoms): 14 s on 4 vCPUs (Intel Xeon).", "Our DFT code, r²SCAN+rVV10 single point, 2 runs (12 atoms): 27 s (16 k-points) and 70 s (3×3×3 k-mesh, spin-polarised) on 4 vCPUs.", "Our DFT code, r²SCAN+rVV10 relaxation, 2 runs (12 atoms): 68 s (100 k-points, 2 steps) and 85 s (3×3×3 k-mesh, 8 steps) on 16 vCPUs (Intel Xeon).", "Our DFT code, r²SCAN+rVV10 single point with band energies, 3 runs (12 atoms, 3×3×3 k-mesh): from 20 s (bands at 27 k-points) to 33 s (bands at 76 k-points) on 16 vCPUs (Intel Xeon), summing to 79 s.", "Our DFT code, r²SCAN+rVV10 single point with band energies (12 atoms, 3×3×3 k-mesh, bands at 17 k-points): 53 s on 4 vCPUs (Intel Xeon).", "Our DFT code, r²SCAN+rVV10+SOC single point with band energies (12 atoms, 16 k-points, bands at 11 k-points): 1.8 min on 16 vCPUs (Intel Xeon).", "Together these used 1.7 vCPU-hours."]}}